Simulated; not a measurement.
{"formula": "SrNi5Si2", "space_group": "Immm", "property": "plasma frequency and Fermi velocity", "method": {"name": "r²SCAN", "program": "The DFT code and BoltzTraP2 26.3.1", "known_error": "In our tests on 28 metals, its plasma frequencies missed the measured ones by 13% in the median and were mostly too high, most of all in the magnets Fe and FeSn, at 1.7 and 2.6 times the measured."}, "notes": ["BoltzTraP2 interpolated the bands from 832 irreducible k-points. The sums over the Fermi surface are at 300 K, without spin–orbit coupling. The plasma frequency is Drude's, unscreened. All electrons are taken to have one mean free path λ, which isn't calculated. Correlations that make electrons heavier are left out."], "values": {"plasma_frequency_eV": 3.71, "rms_fermi_velocity_1e5_m_per_s": 3.65, "resistivity_times_mean_free_path_1e-16_ohm_m2": 14.4, "lowest_plasma_frequency_eV": 2.85, "highest_plasma_frequency_eV": 4.71, "resistivity_times_mean_free_path_along_best_axis_1e-16_ohm_m2": 9.82, "resistivity_times_mean_free_path_along_worst_axis_1e-16_ohm_m2": 21.6}, "structure": {"cell": {"a": 3.631, "b": 6.557, "c": 9.4}, "sites": [["Sr", "2a", 0, 0, 0], ["Ni", "2d", 0.5, 0, 0.5], ["Ni", "8l", 0, 0.1857, 0.3422], ["Si", "4j", 0.5, 0, 0.2635]], "relaxed_in": "r²SCAN", "starting_structure": "a calculated one from the Alexandria database"}, "ground_state": {"method": "r²SCAN", "program": "dft", "energy_above_hull_meV_per_atom": 79, "magnetic_order": "none"}, "notes_on_the_results": {"notes": ["The plasma frequency is 4.71 eV along b, 3.31 along a and 2.85 along c, with a root mean square of 3.71. On their own k-mesh, these sums have 0.55 states per eV and atom at the Fermi level.", "The resistivity times λ is 9.82 × 10⁻¹⁶ Ω m² along b, 16.5 along a and 21.6 along c, with a harmonic mean of 14.4."]}, "run_times": {"this_property": ["r²SCAN single point with band energies (8 atoms, 432 k-points, bands at 120 k-points): 17 s on 4 vCPUs (AMD EPYC).", "r²SCAN single point with band energies, 4 runs (8 atoms, 432 k-points): from 11 s (bands at 320 k-points) to 13 s (bands at 298 k-points) on 16 vCPUs (AMD EPYC), summing to 48 s.", "BoltzTraP2, band interpolation and Boltzmann transport, 3 runs (8 atoms, 5 bands): from 6 s (120 irreducible k-points) to 9 s (832 irreducible k-points) on 4 vCPUs (AMD EPYC), summing to 21 s.", "Together these used 15 vCPU-minutes."]}}